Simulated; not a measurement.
{"material": "LiPd2Ge", "space_group": "Fm-3m (225)", "method": "Plane-wave PAW DFT in our DFT code, on a perfect, fully ordered crystal, which may really be disordered, or stable only at another pressure or temperature. The main method, r²SCAN, relaxed it at 0 K within its space group, and searched its primitive cell for a lower electronic or magnetic state. Its Fermi surface is in r²SCAN, PBEsol, LAK (the meta-GGA of Lebeda, Aschebrock and Kümmel), HSE06 and r²SCAN with spin–orbit coupling, all from that structure and any moments, with no further search. Spin–orbit coupling is left out unless it's named. The interpolated bands were cut into sheets at a row of energies, for a thermal mean at 295 K, and Chambers's formula was summed over the electrons' semiclassical orbits on them, without magnetic breakdown. Except in any section on phonons, the scattering isn't calculated. Every state is assumed to have either the same mean free path λ or the same relaxation time, whose size then cancels from the weak-field Hall coefficient.", "definitions": "The Hall tensor R is that of E = (R B) × J, and is negative for electrons. Its mean is a third of its trace. The Hall density is 1/|eR|, from that mean, and counts the carriers only for a single round pocket. ρλ is the resistivity times an equal path, and its mean is that of the mean conductivity. The Hall mobility is the size of the mean R over the mean resistivity, so in an anisotropic metal it mixes directions. It's left out where the anisotropy is extreme, or puts it above the mobility for every choice of axes. The ballistic conductance is per area of the named plane. x lies along a, y in the plane of a and b, and z at right angles to both.", "tests": "Our tests, as shares of a Hall tensor's largest component (or of 0.5e-10 m³/C, if that is more), for assumed scattering: in the main method, finer meshes and sheets moved about 4,000 metals' tensors at 0 K by a median 0.3%, about one in 100 by over 10%, and the worst by 56%. Our own sum over the triangles stands in for the orbits where the usual sheets failed, where ρλ differs over tenfold between directions, or where the tensors at 0 and 295 K lie very far apart. In PBEsol, VASP with BoltzTraP2 repeated 131 cells of up to 8 atoms within a median 2.5% for equal paths and 5% for equal times, though a tenth were over about 20% off, and the worst 73%. The finer settings moved the mean transverse magnetoresistance at 100 T nm by a median 0.3% of itself and up to 20%, where it's over 0.001%. HSE06's k-mesh is twice as coarse as the others', and neither it nor the phonons' meshes were tested.", "lab_check": "Our Hall coefficients missed their lab check, which was fixed beforehand for equal paths. In 15 nonmagnetic compounds at room temperature, two of them silicides and none an aluminide, the main method's differed from the measured ones by a median 59%, with one sign wrong, and 5 of 14 elements' signs were wrong too. For equal times the compounds' differed by 57%, with no sign wrong. With the phonons' own scattering they differed by 39%, with no sign wrong, in the 14 that gave a value. Most of the measurements are of films or were read off figures, and three doubtful ones were left out. Other studies of three of our worst misses, which we looked for only afterwards, differ from those used by up to tenfold and lie nearer to ours, so these figures may overstate our errors up to twofold.", "series": ["Crystals in Fm-3m with 1 Ge, 1 Li and 2 X in the primitive cell: Hall coefficients", "Crystals in Fm-3m with 1 Li, 2 Pd and 1 X in the primitive cell: Hall coefficients"], "doubts": ["Some of these results are doubtful; see the notes after them."], "with_the_phonons'_scattering": {"method": "The linearised Boltzmann equation was solved at 295 K, at each functional's own 0 K lattice and without spin–orbit coupling, with harmonic phonons and their couplings from density-functional perturbation theory. It leaves out thermal expansion, anharmonicity, defects and all other scattering. The mean free path is ρλ over the resistivity, averaged over three axes.", "by_method": {"r²SCAN": {"Hall_coefficient_1e-10_m3_C": 0.725, "resistivity_uohm_cm": 14.8, "mean_free_path_nm": 5.32, "Hall_mobility_cm2_V_s": 4.9, "cell_lengths_A": [6.025, 6.025, 6.025]}, "RPBE": {"Hall_coefficient_1e-10_m3_C": 0.484, "resistivity_uohm_cm": 17.3, "mean_free_path_nm": 4.75, "Hall_mobility_cm2_V_s": 2.8, "cell_lengths_A": [6.138, 6.138, 6.138]}}, "no_result": {"PBEsol": "Its harmonic phonons have imaginary modes, of up to 0.83i meV, beside which the scattering has no converged value."}, "the_resistivity's_lab_check": "This method missed its lab check. At room temperature the main method differed from the measured phonon-limited resistivities of 10 compounds by a factor of 1.6 on average (7 too low). Studies of one compound can differ by 70%. It differed from 16 less certain values, most of which include defects' resistance, by a factor of 1.9 on average (15 too low)."}, "Hall_coefficient_at_295_K_for_assumed_scattering_1e-10_m3_C": {"r²SCAN": {"equal_mean_free_paths": 0.012, "equal_relaxation_times": 0.313}, "PBEsol": {"equal_mean_free_paths": -0.001, "equal_relaxation_times": 0.308}, "LAK": {"equal_mean_free_paths": 0.035, "equal_relaxation_times": 0.349}, "HSE06": {"equal_mean_free_paths": 0.029, "equal_relaxation_times": 0.309}, "r²SCAN with spin–orbit coupling": {"equal_mean_free_paths": 0.01, "equal_relaxation_times": 0.331}}, "its_mean_for_equal_paths": {"sign": "It's within 0.05e-10 m³/C of zero in at least one method, so its sign is unsure.", "range_across_methods_1e-10_m3_C": 0.036}, "by_band_in_r²SCAN_for_equal_paths": {"about": "The bands near the Fermi level, upwards in energy, but for those with next to no part. Two that a screw axis sticks together on a face of the zone count as one.", "bands": [{"percent_of_the_conductivity": 20.0, "part_of_the_mean_Hall_coefficient_1e-10_m3_C": 0.44}, {"percent_of_the_conductivity": 46.3, "part_of_the_mean_Hall_coefficient_1e-10_m3_C": 0.067}, {"percent_of_the_conductivity": 33.6, "part_of_the_mean_Hall_coefficient_1e-10_m3_C": -0.495}]}, "magnetoresistance": {"about": "The rise of the resistivity in a field, in % and to no finer than 0.001, for equal paths. It depends only on the field times the path. A mean is over fields and currents along x, y and z. These values have no lab check.", "transverse_mean": {"r²SCAN": {"100 T nm": 0.52, "1000 T nm": 18.0}, "PBEsol": {"100 T nm": 0.52, "1000 T nm": 19.0}, "LAK": {"100 T nm": 0.5, "1000 T nm": 18.0}, "HSE06": {"100 T nm": 0.51, "1000 T nm": 18.0}, "r²SCAN with spin–orbit coupling": {"100 T nm": 0.49, "1000 T nm": 18.0}}, "longitudinal_mean": {"r²SCAN": {"100 T nm": 0.1, "1000 T nm": 3.7}, "PBEsol": {"100 T nm": 0.099, "1000 T nm": 3.6}, "LAK": {"100 T nm": 0.097, "1000 T nm": 3.7}, "HSE06": {"100 T nm": 0.1, "1000 T nm": 3.8}, "r²SCAN with spin–orbit coupling": {"100 T nm": 0.099, "1000 T nm": 3.8}}}, "Fermi_surface": {"r²SCAN": {"rho_lambda_1e-16_ohm_m2": 7.85, "mean_speed_1e5_m_s": 8.37, "ballistic_conductance_1e15_S_m2": {"(001)": 0.962, "(110)": 0.949, "(111)": 0.959}}, "PBEsol": {"rho_lambda_1e-16_ohm_m2": 7.88, "mean_speed_1e5_m_s": 7.76, "ballistic_conductance_1e15_S_m2": {"(001)": 0.961, "(110)": 0.946, "(111)": 0.952}}, "LAK": {"rho_lambda_1e-16_ohm_m2": 7.81, "mean_speed_1e5_m_s": 8.64, "ballistic_conductance_1e15_S_m2": {"(001)": 0.964, "(110)": 0.953, "(111)": 0.965}}, "HSE06": {"rho_lambda_1e-16_ohm_m2": 7.83, "mean_speed_1e5_m_s": 10.0, "ballistic_conductance_1e15_S_m2": {"(001)": 0.961, "(110)": 0.951, "(111)": 0.965}}, "r²SCAN with spin–orbit coupling": {"rho_lambda_1e-16_ohm_m2": 7.88, "mean_speed_1e5_m_s": 8.3, "ballistic_conductance_1e15_S_m2": {"(001)": 0.959, "(110)": 0.946, "(111)": 0.954}}}, "at_0_K": {"Hall_coefficient_1e-10_m3_C": {"r²SCAN": {"equal_mean_free_paths": 0.013, "equal_relaxation_times": 0.312}}, "largest_change_of_a_component_with_finer_meshes_and_sheets_in_r²SCAN": {"equal_mean_free_paths": {"1e-10_m3_C": 0.0, "percent_of_the_largest_component": 2.2}, "equal_relaxation_times": {"1e-10_m3_C": 0.0, "percent_of_the_largest_component": 0.1}}}, "copper_calculated_likewise": {"Hall_coefficient_at_295_K_1e-10_m3_C": {"with_the_phonons'_scattering": {"r²SCAN": -0.399, "PBEsol": -0.389, "RPBE": -0.477}, "equal_mean_free_paths": {"r²SCAN": -0.357, "PBEsol": -0.358, "LAK": -0.35, "HSE06": -0.375}, "equal_relaxation_times": {"r²SCAN": -0.452, "PBEsol": -0.453, "LAK": -0.444, "HSE06": -0.472}}, "transverse_magnetoresistance_at_100_T_nm_percent": {"r²SCAN": 0.027, "PBEsol": 0.027, "LAK": 0.027, "HSE06": 0.028}}, "structure_in_r²SCAN": {"conventional_cell": {"lengths_A": [6.025, 6.025, 6.025], "angles_deg": [90.0, 90.0, 90.0]}, "primitive_vectors_A": [[0.0, 3.0125, 3.0125], [3.0125, 0.0, 3.0125], [3.0125, 3.0125, 0.0]], "fractional_sites": [["Li", 0.0, 0.0, 0.0], ["Pd", 0.25, 0.25, 0.25], ["Pd", 0.75, 0.75, 0.75], ["Ge", 0.5, 0.5, 0.5]]}, "notes_on_the_results": {"doubts": ["In HSE06 the program warned of a possible lower state, with a gap or unpaired spins, though true metals can get that warning too. None was searched for.", "Its lattice has imaginary harmonic phonons at 295 K in PBEsol, of up to 0.83i meV. Whether the real crystal keeps this structure wasn't calculated.", "In r²SCAN its bands' parts of the mean Hall coefficient for equal paths nearly cancel, so unequal scattering could change even its sign."]}, "run_times": ["r²SCAN relaxation of the crystal, with a search for lower electronic states, in our DFT code (4 atoms): 18 s on 32 vCPUs (AMD EPYC).", "r²SCAN Fermi sheets at 295 K, with their orbits in a magnetic field, in our DFT code (4 atoms): 318 s on 16 vCPUs (Intel Xeon).", "r²SCAN Fermi sheets at 0 K, with their orbits in a magnetic field, in our DFT code, 2 runs (4 atoms): 11 to 27 s each on 16 vCPUs (AMD EPYC, Intel Xeon).", "PBEsol Fermi sheets at 295 K, with their orbits in a magnetic field, in our DFT code (4 atoms): 41 s on 16 vCPUs (AMD EPYC).", "LAK Fermi sheets at 295 K, with their orbits in a magnetic field, in our DFT code (4 atoms): 40 s on 16 vCPUs (Intel Xeon).", "HSE06 Fermi sheets at 295 K, with their orbits in a magnetic field, in our DFT code (4 atoms): 64 s on 16 vCPUs (Intel Xeon).", "r²SCAN with spin–orbit coupling Fermi sheets at 295 K, with their orbits in a magnetic field, in our DFT code (4 atoms): 64 s on 16 vCPUs (AMD EPYC).", "r²SCAN phonons and their Hall coefficient, in our DFT code (4 atoms): 865 s on 32 vCPUs (Intel Xeon).", "PBEsol relaxation of the crystal, with a search for lower electronic states, in our DFT code (4 atoms): 14 s on 32 vCPUs (AMD EPYC).", "PBEsol phonons and their Hall coefficient, in our DFT code (4 atoms): 298 s on 32 vCPUs (AMD EPYC).", "RPBE relaxation of the crystal, with a search for lower electronic states, in our DFT code (4 atoms): 24 s on 32 vCPUs (AMD EPYC).", "RPBE phonons and their Hall coefficient, in our DFT code (4 atoms): 612 s on 32 vCPUs (AMD EPYC)."]}